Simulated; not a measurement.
{"formula": "ScPtZn2", "space_group": "Pmmn", "property": "optical response and colour of a metal", "method": {"name": "r²SCAN", "program": "dft", "known_error": "In our tests on 21 metals, its reflectance near 633 nm missed the measured one by 4 percentage points in the median, but by 19 to 28 in copper, TiN and AuAl₂, and in an earlier test by 38 in VN."}, "notes": ["The spectrum is that of independent particles, without local fields or spin–orbit coupling. The free electrons' damping isn't calculated, but taken as 0.1 eV. The transitions between bands are smeared by 0.1 eV, and their lifetimes, which would smooth peaks and dips, are left out.", "A reflectance is a flat surface's at normal incidence, and the colour is that of its mirror reflection in daylight. They and ε are means over polarisations. The film is free-standing and has that mean ε, and the sunlight is AM1.5G. The sphere is far smaller than the wavelength, and a value for a range is a mean over photon energy.", "The lowest plasmon is taken as the first energy at which ε₁ rises through zero with an ε₂ under 2, or under 5 if that zero is sharp. The strongest peak of energy loss can lie far higher. Over 8 eV ε₁ often grazes zero, so the plasmon can be many eV wide, and another zero could have counted. Its energy hasn't been tested against measurement."], "values": {"unscreened_plasma_energy_of_free_electrons_eV": 4.4, "least_unscreened_plasma_energy_over_polarisations_eV": 3.84, "polarisation_of_plasmon_and_onset": "along b", "lowest_plasmon_eV": 14.31, "interband_onset_eV": null, "reflectance_percent": {"450 nm": 52, "550 nm": 54, "633 nm": 56, "650 nm": 56}, "permittivity_at_633_nm": {"ε1": 2.9, "ε2": 26}, "interband_ε2": {"0.5 eV": 21, "0.75 eV": 13, "1 eV": 11, "1.25 eV": 13, "1.5 eV": 21, "2 eV": 24, "3 eV": 13, "5 eV": 9.3}, "colour_CIELAB": {"L*": 79, "a*": 0, "b*": 2, "C*": 2}, "sunlight_absorbed_by_an_opaque_piece_percent": 46, "daylight_through_a_10_nm_film_percent": 21, "width_of_hyperbolic_range_eV": 0.01, "absorption_of_a_small_sphere_in_water_um2_per_um3": {"400 to 700 nm": 14, "700 to 1350 nm": 5.2}, "mean_interband_ε2_from_800_to_2500_nm": 14}, "structure": {"origin_choice": 2, "cell": {"a": 4.539, "b": 5.809, "c": 4.726}, "sites": [["Sc", "2a", 0.25, 0.25, 0.1461], ["Pt", "2b", 0.25, 0.75, 0.1869], ["Zn", "4e", 0.25, 0.5093, 0.6631]], "relaxed_in": "r²SCAN", "starting_structure": "a calculated one from the Open Quantum Materials Database"}, "ground_state": {"method": "r²SCAN", "program": "dft", "energy_above_hull_meV_per_atom": 24, "magnetic_order": "none"}, "notes_on_the_results": {"notes": ["The free electrons' plasma energy is 4.40 eV (4.6 along a, 4.7 along b and 3.8 along c). The plasmon is given for light polarised along b, where the crystal conducts best. That polarisation's ε₁ first rises through zero at 1.07 eV, but with an ε₂ of 18 that is too damped to count as a plasmon. The lowest zero that is sharp, or has little loss, is the plasmon at 14.31 eV.", "Up to 8 eV, the mean ε₂ of the transitions between bands has local peaks of 28 at 1.8 eV and 13 at 4.4 eV. For light polarised along b, the ε₂ of the transitions between bands is already over 1 at 0.3 eV, the lowest energy that is looked at, so no onset is given. A clear window, in which it stays under 1 just above the plasmon, is looked for only where the plasmon lies under 5 eV.", "At 633 nm, by axis, ε is 5.6 + 17i along a, −6.5 + 27i along b and 9.7 + 34i along c. Depending on the polarisation, it reflects 46% along a, 63% along b and 59% along c, a contrast of 17 points.", "The absorption of a small sphere of it in water has no strong, clear peak between 0.5 and 5 eV, but rises to 49 μm² per μm³ by 5 eV. The sphere's plasmon needs ε₁ near −3.5 and a small ε₂.", "From 1.84 eV to 5.52 eV, ε₁ is negative for one polarisation and positive for another, and that is the widest of several such stretches. But to count as hyperbolic it has to be larger in size than ε₂ in both, and no such range is 0.05 eV wide. Within that stretch it comes nearest at 4.96 eV, where ε is −4.4 + 10i along a, 4.2 + 8.6i along b and −2.1 + 9.6i along c."]}, "run_times": {"this_property": ["r²SCAN single point with independent-particle optics (8 atoms, 480 k-points, 59 empty bands, k·p interpolation between the k-points): 27 min on 4 vCPUs (AMD EPYC)."]}}